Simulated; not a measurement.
{"formula": "C10H6Cl6CoN2", "space_group": "P-4b2", "property": "relaxed structure and formation energy", "method": {"name": "r²SCAN+rVV10", "program": "dft", "known_error": "On molecular and organic crystals with hydrogen in our tests, none with a Hubbard U, it put 14 formation energies 0.1 eV per atom below their measured enthalpies, and made volumes 5% too small, on average. Its competing phases and elements may have used any of our builds. Put on one zero, their energies agreed within 0.13 meV per atom in nine of ten, but about one magnetic run in fifty ended in another state."}, "notes": ["The hull is built from a list of measured and predicted phases of these elements, in the same method. Most of those were relaxed by a learned potential and then loosely by DFT, which in a few left the potential's cell as it was.", "In our tests the cohesive energies of 22 transition metals missed by 0.4 eV per atom on average, and a compound carries its elements' errors in proportion.", "The formation energy leaves out zero-point energy, which matters with so much hydrogen.", "An organic compound can lie far above the hull and still keep, since its bonds change only over high barriers.", "The groups are judged by their atoms' distances, and leave out bonds to metals.", "A label such as C1 counts that element's sites, in the structure's order.", "The formation energy is relative to ferromagnetic fcc Co (lower in r²SCAN+rVV10 than its usual form), graphite, N₂ molecules, H₂ molecules and Cl₂ molecules.", "Our list of phases has no other structure of this formula, so none was compared.", "Its gap is called direct or indirect in the zone of the magnetic cell, which is twice as large as the crystal's primitive cell and folds its bands.", "Without a U, the gap in r²SCAN+rVV10 of a compound with moments on an open d shell can be several times too narrow.", "r²SCAN+rVV10 can choose the wrong magnetic order, or give one to a crystal that really has none."], "caution": "Some of these results are doubtful; see the notes after them.", "structure": {"cell": {"a": 13.591, "c": 3.597}, "sites": [["Co", "2c", 0, 0.5, 0], ["C", "4g", 0.243, 0.743, 0], ["C", "8i", 0.0901, 0.296, 0.1025], ["C", "8i", 0.1614, 0.223, 0.1103], ["N", "4g", 0.3882, 0.8882, 0], ["H", "4g", 0.1867, 0.6867, 0], ["H", "8i", 0.015, 0.281, 0.1841], ["Cl", "4h", 0.0861, 0.5861, 0.5], ["Cl", "8i", 0.1066, 0.87, 0.7389]], "relaxed_in": "r²SCAN+rVV10", "before_relaxation": {"source": "a measured one from the Crystallography Open Database", "space_group": "P-4b2", "cell": {"a": 13.735, "c": 3.634}, "sites": [["Co", "2c", 0, 0.5, 0], ["C", "4g", 0.2438, 0.7438, 0], ["C", "8i", 0.0916, 0.2956, 0.1005], ["C", "8i", 0.162, 0.2243, 0.1058], ["N", "4g", 0.3873, 0.8873, 0], ["H", "4g", 0.1949, 0.6949, 0], ["H", "8i", 0.0268, 0.2797, 0.1692], ["Cl", "4h", 0.0863, 0.5863, 0.5], ["Cl", "8i", 0.1081, 0.8702, 0.7488]]}}, "values": {"formation_energy_eV_per_atom": -0.199, "energy_above_hull_meV_per_atom": 232, "cohesive_energy_eV_per_atom": 4.74, "band_gap_eV": 1.73, "gap_is_direct": true, "least_direct_gap_eV": 1.73, "density_g_per_cm3": 2.13, "volume_Å3_per_atom": 13.29, "magnetic_order": "antiferromagnetic", "kind_of_order_is_decided_in_this_method": true, "net_moment_μB_per_formula_unit": 0.0, "covalent_groups_of_non_metals_per_formula_unit": {"C5H3Cl2N": 2}, "dimensions_of_bonding": 1, "is_polar": false, "nearest_neighbours_Å": {"C–H": 1.08, "C–N": 1.34, "C–C": 1.39, "C–Cl": 1.73, "Co–N": 2.15, "Co–Cl": 2.44}, "neighbours": {"Co": "2 N at 2.15 Å (180° apart) and 4 Cl at 2.44 Å [CoN₂Cl₄ octahedron, angles 85 to 95°]", "C1": "1 H at 1.08 Å and 2 C at 1.39 Å (C–C–C 117°)", "C2": "1 H at 1.08 Å, 1 N at 1.34 Å and 1 C at 1.39 Å (N–C–C 121°)", "C3": "2 C at 1.39 Å (121° apart) and 1 Cl at 1.73 Å", "N": "2 C at 1.34 Å (119° apart) and 1 Co at 2.15 Å", "H1 and H2": "1 C at 1.08 Å", "Cl1": "2 Co at 2.44 Å (95° apart)", "Cl2": "1 C at 1.73 Å"}, "shortest_distances_of_other_pairs_Å": {"Co–Co": 3.6}, "lowest_mixture_of_other_formulas": [{"formula": "C", "share_of_atoms": 0.38}, {"formula": "NH4Cl", "space_group": "P-43m", "share_of_atoms": 0.36, "formation_energy_eV_per_atom": -0.706, "structure_is_from": "the Materials Project"}, {"formula": "CoCl3", "space_group": "C2/m", "share_of_atoms": 0.16, "formation_energy_eV_per_atom": -0.95, "structure_is_by_analogy": true}, {"formula": "C2Cl6", "space_group": "Pnma", "share_of_atoms": 0.08, "formation_energy_eV_per_atom": -0.301, "structure_is_from": "the Materials Project"}, {"formula": "N2", "space_group": "P4_2/mnm", "share_of_atoms": 0.02, "formation_energy_eV_per_atom": -0.047, "structure_is_from": "the Materials Project"}], "energy_above_that_mixture_meV_per_atom": 232}, "measured": ["Measured at 150 K: a = 13.735 Å and c = 3.634 Å (Clemente-Juan et al., CrystEngComm, 2010; COD 7212669). The relaxed volume is 3.1% smaller. In the measured cell, the relaxed fractional coordinates put every atom but H within 0.05 Å of its measured place, and every H within 0.18 Å. A measured place of H is often rough, above all where it was found with X-rays, which hardly see H and put it too near the atom that it is bonded to."], "notes_on_the_results": {"notes": ["DFT reaches this structure both by itself and after a learned potential has taken the relaxation's first steps. No distortion of lower symmetry was looked for, except any that an order of spins or orbitals brings, so the crystal may be unstable against one.", "Through its 2 N and 4 Cl, Co shares edges with 2 Co. That count leaves out C.", "The strongest bonds, judged by their lengths, form chains, and the shortest contact between those is H–Cl at 2.64 Å. Between atoms other than H it is C–Cl at 3.51 Å.", "In its magnetic order, a distortion strains the crystal by up to 0.3% and shifts atoms by up to 0.03 Å, which is averaged out in the structure that is given."]}, "run_times": {"relaxation_and_ground_state": ["The learned potential PET-OMat, first guess at the structure, which DFT may not use (50 atoms): 12 s on 4 vCPUs (Intel Xeon).", "r²SCAN+rVV10 single point, 16 runs (spin-polarised): from 27 s (50 atoms, 12 k-points, light settings) to 93 s (50 atoms, 16 k-points) on 16 vCPUs (AMD EPYC), summing to 15 min.", "r²SCAN+rVV10 single point (50 atoms, 8 k-points, spin-polarised, light settings): 81 s on 4 vCPUs (AMD EPYC).", "r²SCAN+rVV10 relaxation, 9 runs (spin-polarised): from 44 s (50 atoms, 56 k-points, 2 steps) to 5.0 min (100 atoms, 48 k-points, 4 steps) on 16 vCPUs (AMD EPYC), summing to 22 min.", "r²SCAN+rVV10 single point, 11 runs (spin-polarised): from 15 s (50 atoms, 32 k-points, light settings) to 79 s (100 atoms, 24 k-points, light settings) on 16 vCPUs (AMD EPYC), summing to 7.0 min.", "r²SCAN+rVV10 single point, 2 runs (50 atoms, light settings): 23 s (8 k-points) and 29 s (20 k-points) on 4 vCPUs (AMD EPYC).", "r²SCAN+rVV10 relaxation, with its SCF unconverged (50 atoms, 8 k-points, spin-polarised, 1 step): 3.9 min on 16 vCPUs (AMD EPYC).", "r²SCAN+rVV10 relaxation, 13 runs (spin-polarised): from 2.6 min (50 atoms, 56 k-points, 2 steps) to 13 min (50 atoms, 96 k-points, 2 steps) on 16 vCPUs, summing to 87 min.", "r²SCAN+rVV10 single point with band energies, 2 runs (100 atoms, 48 k-points, spin-polarised): 2.5 min (bands at 5 k-points) and 3.1 min (bands at 21 k-points) on 16 vCPUs (AMD EPYC).", "Together these used 38 vCPU-hours."]}}